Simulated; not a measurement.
{"formula": "Ca5Ge2P", "space_group": "Pbam", "property": "Bader charges", "method": {"name": "r²SCAN, with Bader's analysis of the density", "program": "our DFT code", "known_error": "In our tests on over 100 crystals, our DFT code's and VASP's mean charges of an element differed by 0.01 e in the median, and by about 0.3 e at most, in perchlorates, where our DFT code's match a calculation with all the electrons."}, "notes": ["A Bader charge is not an oxidation state: in a salt it's usually smaller, and in an alloy it also counts how the atoms share the space.", "Our own script averages the atoms' charges, and gives any maximum of the density on a bond between two like atoms of a non-metal or metalloid to those atoms.", "Electrons between the atoms, as in an electride, count as an atom's unless the density has a maximum there."], "values": {"mean_charges_e": {"Ca": 1.36, "Ge": -2.3, "P": -2.18}, "mean_basin_volumes_Å3": {"Ca": 16.2, "Ge": 49.6, "P": 42.9}}, "structure": {"cell": {"a": 8.239, "b": 13.077, "c": 4.14}, "sites": [["Ca", "2a", 0, 0, 0], ["Ca", "4g", 0.1759, 0.308, 0], ["Ca", "4h", 0.1636, 0.5998, 0.5], ["Ge", "4h", 0.0248, 0.8247, 0.5], ["P", "2c", 0, 0.5, 0]], "relaxed_in": "r²SCAN", "starting_structure": "a calculated one from the Alexandria database"}, "ground_state": {"method": "r²SCAN", "program": "our DFT code", "energy_above_hull_meV_per_atom": 63, "magnetic_order": "none"}, "run_times": {"this_property": ["Our DFT code, r²SCAN single point with Bader charges (16 atoms, 210 k-points): 14 s on 16 vCPUs (Intel Xeon)."]}}